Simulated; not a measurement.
{"formula": "MgBe2N2", "space_group": "P-3m1", "property": "Bader charges", "method": {"name": "r²SCAN, with Bader's analysis of the density", "program": "our DFT code", "known_error": "In our tests on over 100 crystals, our DFT code's and VASP's mean charges of an element differed by 0.01 e in the median, and by about 0.3 e at most, in perchlorates, where our DFT code's match a calculation with all the electrons."}, "notes": ["A Bader charge is not an oxidation state: in a salt it's usually smaller, and in an alloy it also counts how the atoms share the space.", "Our own script averages the atoms' charges, and gives any maximum of the density on a bond between two like atoms of a non-metal or metalloid to those atoms.", "The remaining notes are on the crystal's structure and ground state.", "The gap in r²SCAN is typically 20 to 30% too narrow, by our tests."], "values": {"mean_charges_e": {"Mg": 1.71, "Be": 1.71, "N": -2.57}, "mean_basin_volumes_Å3": {"Mg": 4.5, "Be": 1.4, "N": 15.3}}, "structure": {"cell": {"a": 2.939, "c": 5.06}, "sites": [["Mg", "1a", 0, 0, 0], ["Be", "2d", "1/3", "2/3", 0.3721], ["N", "2d", "1/3", "2/3", 0.7226]], "relaxed_in": "r²SCAN", "starting_structure": "a measured one from the Crystallography Open Database"}, "ground_state": {"method": "r²SCAN", "program": "our DFT code", "energy_above_hull_meV_per_atom": 0, "magnetic_order": "none"}, "run_times": {"this_property": ["Our DFT code, r²SCAN single point with Bader charges (5 atoms, 1,352 k-points): 5 s on 4 vCPUs (AMD EPYC)."]}}